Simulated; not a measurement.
{"series": "Y on Sb's site in different crystals", "what_changes": "the host, in order of its band gap", "about": "These values are gathered from the members' own records, and the series may have further members that aren't given here. A pair of members is compared in the methods that have both. The methods disagree on it if two put it in opposite orders, each by more than any stated margin, and it's otherwise too close to tell if one is within that margin. Signs are counted likewise. A percentage is null where the mean size is within the margin. Agreement between methods doesn't show that they're right.", "quantities": [{"quantity": "the donor level, at which it stops being positive, in eV below the conduction-band bottom", "methods_and_checks": ["Each member is one guest atom in a supercell at one k-point, corrected for the cell's size, and usually by a larger cell in r²SCAN, which in narrow gaps has four. With VASP its structures were searched for in PBEsol and relaxed in r²SCAN, with rVV10 where that is named. The hybrids HSE06 and DD-RSH-CAM, in our DFT code, start mainly from those and from each other's, and r²SCAN's levels are set against HSE06's band edges, so the three aren't independent. Spin–orbit coupling is left out. Where an element has several sites, members may be on different ones. A value that isn't settled is left out, and the members' own records have further doubts. On 104 measured levels r²SCAN was 14% of the gap off on average, which passed our mark. It missed on 3d metals on a site and in Ge. On 105 measured levels HSE06 was 13% of the gap off on average, which passed our mark. It missed on 3d metals on a site, on interstitials and in Ge. On 98 measured levels DD-RSH-CAM was 16% of the gap off on average, which passed our mark. It missed on 3d metals on a site, on interstitials, in Ge, on single acceptors, on interstitial hydrogen and on 3d metals. The tests of the method as it's run here weren't blind: the calculation, and our rules for which values count, were refined after results on those cases had been seen, though nothing was fitted to them. In earlier blind tests against measurement, all three passed our mark on hydrogen and missed it on single donors, and r²SCAN passed it on 3d metals and missed it on single acceptors. A level in the gap is never negative, so the tally of signs says nothing here."], "members": [{"member": "Sb2Te3 (R-3m)", "note": "None was found in each method."}, {"member": "BiSbTe3 (P2/m)", "note": "None was found in each method."}, {"member": "Sb2Se3 (Pnma)", "note": "It is (+2/0) in each method.", "r²SCAN+rVV10": 1.14, "HSE06": 1.11, "DD-RSH-CAM": 1.07}, {"member": "Sb2S3 (Pnma)", "note": "It is (+2/0) in each method.", "r²SCAN+rVV10": 1.46, "HSE06": 1.4, "DD-RSH-CAM": 1.37}], "agreement": {"margin": 0.05, "all methods": {"on_each_member's_sign": {"agree": 2, "disagree": 0}, "on_each_pair's_order": {"agree": 1, "disagree": 0}}, "HSE06 against r²SCAN+rVV10": {"on_each_member's_sign": {"agree": 2, "disagree": 0}, "on_each_pair's_order": {"agree": 1, "disagree": 0}, "mean_difference": -0.045, "mean_absolute_difference_as_percent_of_the_mean_size": 3.5, "mean_absolute_difference_in_changes_between_members_as_percent_of_their_mean_size": 9.4}, "DD-RSH-CAM against r²SCAN+rVV10": {"on_each_member's_sign": {"agree": 2, "disagree": 0}, "on_each_pair's_order": {"agree": 1, "disagree": 0}, "mean_difference": -0.08, "mean_absolute_difference_as_percent_of_the_mean_size": 6.2, "mean_absolute_difference_in_changes_between_members_as_percent_of_their_mean_size": 6.3}}}, {"quantity": "the acceptor level, at which it turns negative, in eV above the valence-band top", "methods_and_checks": ["Each member is one guest atom in a supercell at one k-point, corrected for the cell's size, and usually by a larger cell in r²SCAN, which in narrow gaps has four. With VASP its structures were searched for in PBEsol and relaxed in r²SCAN, with rVV10 where that is named. The hybrids HSE06 and DD-RSH-CAM, in our DFT code, start mainly from those and from each other's, and r²SCAN's levels are set against HSE06's band edges, so the three aren't independent. Spin–orbit coupling is left out. Where an element has several sites, members may be on different ones. A value that isn't settled is left out, and the members' own records have further doubts. On 104 measured levels r²SCAN was 14% of the gap off on average, which passed our mark. It missed on 3d metals on a site and in Ge. On 105 measured levels HSE06 was 13% of the gap off on average, which passed our mark. It missed on 3d metals on a site, on interstitials and in Ge. On 98 measured levels DD-RSH-CAM was 16% of the gap off on average, which passed our mark. It missed on 3d metals on a site, on interstitials, in Ge, on single acceptors, on interstitial hydrogen and on 3d metals. The tests of the method as it's run here weren't blind: the calculation, and our rules for which values count, were refined after results on those cases had been seen, though nothing was fitted to them. In earlier blind tests against measurement, all three passed our mark on hydrogen and missed it on single donors, and r²SCAN passed it on 3d metals and missed it on single acceptors. A level in the gap is never negative, so the tally of signs says nothing here."], "members": [{"member": "Sb2Te3 (R-3m)", "note": "None was found in each method."}, {"member": "BiSbTe3 (P2/m)", "note": "None was found in each method."}, {"member": "Sb2Se3 (Pnma)", "note": "It is (0/−2) in each method.", "r²SCAN+rVV10": 1.29, "HSE06": 1.37, "DD-RSH-CAM": 1.32}, {"member": "Sb2S3 (Pnma)", "note": "It is (0/−2) in each method.", "r²SCAN+rVV10": 1.44, "HSE06": 1.47, "DD-RSH-CAM": 1.45}], "agreement": {"margin": 0.05, "all methods": {"on_each_member's_sign": {"agree": 2, "disagree": 0}, "on_each_pair's_order": {"agree": 1, "disagree": 0}}, "HSE06 against r²SCAN+rVV10": {"on_each_member's_sign": {"agree": 2, "disagree": 0}, "on_each_pair's_order": {"agree": 1, "disagree": 0}, "mean_difference": 0.055, "mean_absolute_difference_as_percent_of_the_mean_size": 4.0, "mean_absolute_difference_in_changes_between_members_as_percent_of_their_mean_size": 33.3}, "DD-RSH-CAM against r²SCAN+rVV10": {"on_each_member's_sign": {"agree": 2, "disagree": 0}, "on_each_pair's_order": {"agree": 1, "disagree": 0}, "mean_difference": 0.02, "mean_absolute_difference_as_percent_of_the_mean_size": 1.5, "mean_absolute_difference_in_changes_between_members_as_percent_of_their_mean_size": 13.3}}}, {"quantity": "formation energy from the elements at 0 K, with the Fermi level in mid-gap, in eV", "methods_and_checks": ["The guest comes from its element at 0 K, and any atom that it replaces returns to its own, so no compound limits their chemical potentials. The Fermi level is in the middle of HSE06's gap, and each method has its own lowest charge there. The elements have r²SCAN's structures and magnetic orders in each method, but for weak moments and moves worth under 0.05 eV, and any change that r²SCAN found in a larger supercell is added in each. Unless it's noted otherwise, the r²SCAN and rev-vdW-DF2 values are VASP's, shifted by our DFT code's difference from it on single points in r²SCAN. The HSE06 value comes from the same code and supercells as its levels, with no dispersion forces. The rev-vdW-DF2 value comes from single points in VASP on r²SCAN's structures and spins, at each charge within 0.5 eV of the lowest in r²SCAN. HSE06's and rev-vdW-DF2's formation energies haven't been checked against measurements."], "members": [{"member": "Sb2Te3 (R-3m)", "note": "HSE06's value rests on elemental Y, and a hybrid is poorly suited to a metal with partly filled d bands.", "r²SCAN+rVV10": -3.62, "HSE06": -3.73, "rev-vdW-DF2": -3.1}, {"member": "BiSbTe3 (P2/m)", "note": "HSE06's value rests on elemental Y, and a hybrid is poorly suited to a metal with partly filled d bands.", "r²SCAN+rVV10": -3.66, "HSE06": -3.76, "rev-vdW-DF2": -3.07}, {"member": "Sb2Se3 (Pnma)", "note": "HSE06's value rests on elemental Y, and a hybrid is poorly suited to a metal with partly filled d bands.", "r²SCAN+rVV10": -4.51, "HSE06": -4.46, "rev-vdW-DF2": -3.96}, {"member": "Sb2S3 (Pnma)", "note": "HSE06's value rests on elemental Y, and a hybrid is poorly suited to a metal with partly filled d bands.", "r²SCAN+rVV10": -4.96, "HSE06": -4.97, "rev-vdW-DF2": -4.44}], "agreement": {"margin": 0.1, "all methods": {"on_each_member's_sign": {"agree": 4, "disagree": 0}, "on_each_pair's_order": {"agree": 5, "disagree": 0, "too_close_to_tell": 1}}, "HSE06 against r²SCAN+rVV10": {"on_each_member's_sign": {"agree": 4, "disagree": 0}, "on_each_pair's_order": {"agree": 5, "disagree": 0, "too_close_to_tell": 1}, "mean_difference": -0.0425, "mean_absolute_difference_as_percent_of_the_mean_size": 1.6, "mean_absolute_difference_in_changes_between_members_as_percent_of_their_mean_size": 11.7}, "rev-vdW-DF2 against r²SCAN+rVV10": {"on_each_member's_sign": {"agree": 4, "disagree": 0}, "on_each_pair's_order": {"agree": 5, "disagree": 0, "too_close_to_tell": 1}, "mean_difference": 0.545, "mean_absolute_difference_as_percent_of_the_mean_size": 13.0, "mean_absolute_difference_in_changes_between_members_as_percent_of_their_mean_size": 4.9}}}]}